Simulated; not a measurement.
{"formula": "Co2Zn11", "space_group": "I-43m", "property": "relaxed structure and formation energy", "method": {"name": "r²SCAN", "program": "dft", "known_error": "On magnetic metals in our tests, it missed measured formation enthalpies by 0.08 eV per atom and volumes by 2% on average. Its competing phases and elements may have used one too. Put on one zero, their energies agreed within 0.13 meV per atom in nine of ten, but about one magnetic run in fifty ended in another state."}, "notes": ["A learned potential took the relaxation's first steps, and DFT finished it. No distortion of lower symmetry was looked for, except any that an order of spins or orbitals brings, so the crystal may be unstable against one.", "The hull is built from a list of measured and predicted phases of these elements, in the same method. Most of those were relaxed by a learned potential and then loosely by DFT, which in a few left the potential's cell as it was.", "In our tests the cohesive energies of 22 transition metals missed by 0.4 eV per atom on average, and a compound carries its elements' errors in proportion.", "The states at the Fermi level are averaged over about 0.1 eV.", "A label such as Zn1 counts that element's sites, in the structure's order.", "The formation energy is relative to ferromagnetic fcc Co (lower in r²SCAN than its usual form) and hcp Zn.", "Our list of phases has no other structure of this formula, so none was compared.", "r²SCAN puts the magnetic metals Cr, Fe and Co too low in energy beside many of their compounds, so one that has been made can seem unstable, most of all where that element is among its competing phases. In our tests, the formation energies of CoSb, Co₂P, Zr₂Co, HfCo₂, FeGe, FeSi and Cr₃Si lay about 0.1 to 0.2 eV per atom above measured ones, but those of Pt's alloys with Cr or Fe (CrPt₃, FePt, FePt₃ and Fe₃Pt) lay about as far below.", "r²SCAN can give a metal moments that are too large, or that the real one lacks, and can choose the wrong order."], "structure": {"cell": {"a": 8.837}, "sites": [["Co", "8c", 0.1727, 0.1727, 0.1727], ["Zn", "8c", 0.3964, 0.3964, 0.3964], ["Zn", "12e", 0.3552, 0, 0], ["Zn", "24g", 0.1949, 0.1949, 0.4524]], "relaxed_in": "r²SCAN", "before_relaxation": {"source": "a measured one from the Crystallography Open Database", "space_group": "I-43m", "cell": {"a": 8.965}, "sites": [["Co", "8c", 0.1719, 0.1719, 0.1719], ["Zn", "8c", 0.3959, 0.3959, 0.3959], ["Zn", "12e", 0.3542, 0, 0], ["Zn", "24g", 0.1943, 0.1943, 0.4536]]}}, "values": {"formation_energy_eV_per_atom": -0.066, "energy_above_hull_meV_per_atom": 0, "cohesive_energy_eV_per_atom": 2.04, "band_gap_eV": 0.0, "states_at_fermi_level_per_eV_per_atom": 0.26, "unenhanced_sommerfeld_coefficient_mJ_per_K2_per_mol_of_atoms": 0.61, "density_g_per_cm3": 8.06, "volume_Å3_per_atom": 13.27, "magnetic_order": "ferromagnetic", "kind_of_order_is_decided_in_this_method": true, "net_moment_μB_per_formula_unit": 1.42, "dimensions_of_bonding": 3, "is_polar": false, "nearest_neighbours_Å": {"Co–Zn": 2.49, "Zn–Zn": 2.56}, "neighbours": {"Co": "12 Zn at 2.49 to 2.69 Å [icosahedron]", "Zn1": "9 Zn (6 at 2.57 and 3 at 2.59 Å) and 3 Co at 2.59 Å [icosahedron]", "Zn2": "11 Zn at 2.56 to 2.97 Å and 2 Co at 2.69 Å", "Zn3": "2 Co at 2.49 and 2.55 Å and 9 Zn at 2.57 to 2.97 Å"}, "lowest_mixture_of_other_formulas": [{"formula": "Co7Zn53", "space_group": "P2", "share_of_atoms": 0.869, "formation_energy_eV_per_atom": -0.059, "structure_is_from": "the Materials Project"}, {"formula": "Co2Zn3", "space_group": "P4_132", "share_of_atoms": 0.131, "formation_energy_eV_per_atom": -0.069, "structure_is_from": "our own calculations"}], "energy_above_that_mixture_meV_per_atom": -5}, "measured": ["Measured at an unlisted temperature: a = 8.965 Å (Xie and Miller, Chemistry of Materials, 2014; COD 4001928). The relaxed volume is 4.2% smaller. In the measured cell, the relaxed fractional coordinates put every atom within 0.02 Å of its measured place.", "Measured: volume 13.86 Å³/atom (296 K, diffraction)."], "notes_on_the_results": {"notes": ["The relaxed crystal is itself among the listed phases, one from the Materials Project, and the Materials Project or the COD lists a sample in its space group."]}, "run_times": {"relaxation_and_ground_state": ["The learned potential PET-OMat, first guess at the structure, which DFT may not use (26 atoms): 10 s on 4 vCPUs (Intel Xeon).", "r²SCAN single point, 3 runs (26 atoms): from 17 s (5×5×5 k-mesh, light settings) to 45 s (108 k-points, spin-polarised, light settings) on 4 vCPUs (AMD EPYC), summing to 94 s.", "r²SCAN single point, 11 runs (spin-polarised): from 12 s (26 atoms, 5×5×5 k-mesh, light settings) to 5.1 min (104 atoms, 32 k-points, light settings) on 16 vCPUs (AMD EPYC), summing to 15 min.", "r²SCAN relaxation, 2 runs (spin-polarised, 5 steps): 29 s (26 atoms, 5×5×5 k-mesh) and 3.4 min (52 atoms, 63 k-points) on 16 vCPUs (AMD EPYC).", "r²SCAN single point (52 atoms, 64 k-points, spin-polarised, light settings): 4.0 min on 16 vCPUs (AMD EPYC).", "r²SCAN single point with band energies (26 atoms, 256 k-points, bands at 47 k-points, spin-polarised): 73 s on 16 vCPUs (AMD EPYC).", "Together these used 6.5 vCPU-hours."]}}